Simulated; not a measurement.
{"formula": "CaLa2SiN", "space_group": "P4/mmm", "property": "relaxed structure and formation energy", "method": {"name": "r²SCAN", "program": "dft", "known_error": "On compounds other than oxides and halides in our tests, it missed measured formation enthalpies by 0.06 eV per atom and volumes by 1.6% on average. Its competing phases and elements may have used any of our builds. Put on one zero, their energies agreed within 0.13 meV per atom in nine of ten, but about one magnetic run in fifty ended in another state."}, "notes": ["A learned potential took the relaxation's first steps, and DFT finished it. No distortion of lower symmetry was looked for, except any that an order of spins or orbitals brings, so the crystal may be unstable against one.", "The hull is built from a list of measured and predicted phases of these elements, in the same method. Most of those were relaxed by a learned potential and then loosely by DFT, which in a few left the potential's cell as it was.", "The states at the Fermi level are averaged over about 0.1 eV.", "Our list of phases has no other structure of this formula, so none was compared."], "values": {"formation_energy_eV_per_atom": -0.946, "energy_above_hull_meV_per_atom": 45, "cohesive_energy_eV_per_atom": 4.83, "band_gap_eV": 0.0, "states_at_fermi_level_per_eV_per_atom": 0.43, "unenhanced_sommerfeld_coefficient_mJ_per_K2_per_mol_of_atoms": 1.01, "density_g_per_cm3": 4.95, "volume_Å3_per_atom": 24.14, "magnetic_order": "none", "dimensions_of_bonding": 3, "is_polar": false, "nearest_neighbours_Å": {"Ca–N": 2.4, "La–N": 2.51, "La–Si": 3.47}, "neighbours": {"Ca": "2 N at 2.40 Å (180° apart), 8 La at 3.47 Å and 4 Si at 3.55 Å", "La": "2 N at 2.51 Å (180° apart), 4 Ca at 3.47 Å, 4 Si at 3.47 Å and 4 La at 3.55 Å", "Si": "8 La at 3.47 Å and 4 Ca at 3.55 Å [cuboctahedron]", "N": "2 Ca at 2.40 Å and 4 La at 2.51 Å [NCa₂La₄ octahedron]"}, "lowest_mixture_of_other_formulas": [{"formula": "CaLa2Si2", "space_group": "P4/mbm", "share_of_atoms": 0.375, "formation_energy_eV_per_atom": -0.751, "structure_is_by_analogy": true}, {"formula": "La4N3", "space_group": "R-3m", "share_of_atoms": 0.35, "formation_energy_eV_per_atom": -1.336, "structure_is_from": "OQMD"}, {"formula": "Ca2LaSiN", "space_group": "P4/mmm", "share_of_atoms": 0.25, "formation_energy_eV_per_atom": -0.968, "structure_is_from": "OQMD"}, {"formula": "Ca", "share_of_atoms": 0.025}], "energy_above_that_mixture_meV_per_atom": 45}, "structure": {"cell": {"a": 5.018, "c": 4.795}, "sites": [["Ca", "1a", 0, 0, 0], ["La", "2e", 0, 0.5, 0.5], ["Si", "1c", 0.5, 0.5, 0], ["N", "1b", 0, 0, 0.5]], "relaxed_in": "r²SCAN", "before_relaxation": {"source": "a calculated one from the Alexandria database", "space_group": "P4/mmm", "cell": {"a": 5.017, "c": 4.806}, "sites": [["Ca", "1a", 0, 0, 0], ["La", "2e", 0, 0.5, 0.5], ["Si", "1c", 0.5, 0.5, 0], ["N", "1b", 0, 0, 0.5]]}}, "notes_on_the_results": {"notes": ["The formation energy is relative to fcc Ca, double hcp La, diamond Si and N₂ molecules.", "No lower state came from starting with parallel spins."]}, "run_times": {"relaxation_and_ground_state": ["The learned potential PET-MAD, first guess at the structure, which DFT may not use (5 atoms): 14 s on 4 vCPUs (AMD EPYC).", "r²SCAN single point, 5 runs (5 atoms): from 5 s (250 k-points, light settings) to 11 s (5×5×5 k-mesh, spin-polarised) on 4 vCPUs (AMD EPYC), summing to 41 s.", "r²SCAN relaxation (5 atoms, 320 k-points, 4 steps): 12 s on 4 vCPUs (AMD EPYC).", "r²SCAN single point with band energies (5 atoms, 360 k-points, bands at 186 k-points): 12 s on 4 vCPUs (AMD EPYC).", "Together these used 5.3 vCPU-minutes."]}}